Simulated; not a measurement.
{"step": "AlH3(N(CH3)3)* → AlH3* + N(CH3)3*", "covered_by": "(Cp)*, 6 in the cell, or 3.7 a nm²", "abbreviations": {"Cp": "cyclopentadienyl, C5H5"}, "face": "NiAl(110)", "about": "Part of a network of reactions for the thermal atomic layer deposition of NiAl on itself. The slab was cut from the crystal at rev-vdW-DF2's lattice (a = 2.881 Å), and is 6.2 Å thick, with its lowest 50% of atoms held and Al and Ni outermost. In rev-vdW-DF2 it had the lowest surface energy of 8 endings of 5 low-index faces that aren't polar, each in its smallest cell, at chemical potentials midway between those of the film's equilibria with its two neighbouring solids. In rev-vdW-DF2's tests of this slab with Cl, CO and an adatom, a finer k-mesh than the energies' moved an energy of adsorption by up to 0.02 eV (1.2%), a wider cell (where the site was the same) by 0.01 eV (1.1%), and more held layers by 0.04 eV (2.9%), where the percentages are of those energies' mean size.", "method": "Plane-wave PAW DFT in our DFT code. rev-vdW-DF2 made the structures and vibrations, from starts that learned potentials proposed, and r²SCAN+rVV10, optB88-vdW and RPBE are single points on those structures. optB88-vdW is close kin to rev-vdW-DF2, so their agreement shows little. RPBE has no dispersion, so it binds large fragments too weakly, to the slab and to each other. A star marks what is adsorbed. Energies are electronic, with no zero-point energy unless they say so. PET-MAD ran with D3 dispersion. The slab is Al56Ni56, with its lowest 56 atoms held, in a cell of 1.64 nm² by 25 Å, with a dipole correction. Its k-mesh is 2×2 shifted for structures and 3×3 for energies, which are extrapolated from a Gaussian smearing of 0.2 eV. Each energy had a search for lower electronic states. rev-vdW-DF2's also tested for a magnet, and the other methods have spin only where it found one. In a bond or a structure the slab's atoms are marked (s) and the layer's (l), and z is from the slab's highest atom under the layer alone. Atoms count as bonded within 1.22 times the sum of their covalent radii plus 0.1 Å, and hollows of different stacking aren't told apart. Wavenumbers are with the slab held still, so by the reduced mass the stretch of a bond to one of its atoms is too low, by up to about half where that atom is much the lighter. The layer is held still too, so the stretch of a heavy atom's bond to one of its light atoms can be several times too low. The layer's copies are spectators, and whatever the equation names is added to them. Every structure has that same count, which stay whole on the slab but are arranged anew, and its energy is taken against the layer alone, as its own search arranged it, which needn't be the lowest way. What is added can squeeze the spectators into the rest of a small cell, which can cost more than on a wide face at this coverage. Only a metal atom that is added, bare or in a complex, may bond to spectators, and not if one of its ligands is their like. Any other bond to one counts as another species, and so as another step. Whether such a layer would form, or last at a process's temperature, isn't tested here. Each reactant and product is at its lowest found, in a cell of its own with the whole layer. But AlH3(N(CH3)3)* was sought by landing the free molecule, so a lower form may lie behind a barrier. A path may pass through such a form, and the values still count from the given one.", "the_layer_alone_in_rev-vdW-DF2": {"copies_by_their_bonds": {"C to 1 Al (×2); C to 1 Ni": 3, "C to 1 Al; C to 1 Ni": 2, "C to 1 Al (×2); C to 1 Al and 1 Ni": 1}}, "search": "The learned potential PET-MAD began 36 scans and 80 guesses with the bonds half made, tried tops in 112 further arrangements of the spectators, and refined the lowest. DFT tried 3 of its lowest paths, and a lower one may exist. Moves between sites, of the spectators too, are taken to be faster than the step.", "known_errors": ["Against 15 barriers of small molecules on Ru, Rh, Ir and NiAl, derived from measurements (three are those of functionals that match molecular beams, one of them RPBE), the mean absolute error was 0.41 eV (46% of the mean size) in rev-vdW-DF2, 0.50 (55%) in r²SCAN+rVV10, 0.35 (39%) in optB88-vdW and 0.16 (18%) in RPBE. On average rev-vdW-DF2 put the 7 from the gas 0.56 eV (77%) too low, the 5 splittings on the surface 0.29 eV (31%) too low and the 3 recombinations 0.28 eV (22%) too high. In rev-vdW-DF2, 29 differences between them of over 0.2 eV (0.87 on average) were 58% off, and 86% had the right sign. So rev-vdW-DF2 missed our pass mark (0.2 eV and 25%, with differences under 50% off and 85% right in sign). RPBE met it. Trends between faces are barely tested. No measured case had a halogen, a precursor or a large ligand, or was on Mo or a silicide.", "In all 26 whole reactions that were checked against tabulated enthalpies (of metal halides, carbonyls and RuO₄), all four methods put the way from the gaseous precursor to the film too far uphill, by a mean 1.6 to 1.9 eV a molecule (47% to 57% of the mean size). Their spread doesn't show this error, and how it's shared among the steps is unknown.", "That check is of clean faces. Among spectators only two values were checked, water's binding among O on Ru and CO's barrier to burning among O on Rh (with 0.44 of a layer, against the measured 0.5), and the mean absolute error was 0.18 eV (20% of the mean size) in rev-vdW-DF2, 0.33 (37%) in r²SCAN+rVV10, 0.18 (21%) in optB88-vdW and 0.27 (30%) in RPBE. These are too few for a pass.", "A lower arrangement may exist. A fragment that is no step's reactant has seldom had such a start.", "It found one for 1 of the 2 that had none.", "In 14 random cases with no spin in the narrower cells, VASP's r²SCAN+rVV10 gave the saddles' heights over their two ends within 0.008 eV of this program's on average (1.0% of their mean size), and 0.04 eV at worst."], "outcome": "On the lowest proposed path DFT couldn't converge this step's saddle, so the barrier is only an estimate, which may be too high or too low. The top is no stationary point: DFT relaxed it with its reacting coordinates held where PET-MAD's path was highest, and with springs on any other bond within the adsorbate that was about to part. ", "entrance": "PET-MAD pressed the molecule through the layer onto the slab and lifted it off in several ways, and DFT relaxed only the highest point of the lowest one or two, with the height of its centre held and springs that keep its bonds from stretching far, which can raise it. A point whose layer then moved by over 0.8 Å is passed over, so the easiest way in may be lower. It lay 4.6 Å from the slab, and at -0.34 eV against the free molecule in rev-vdW-DF2. So no clear barrier over the gas was seen, but the potential may hide one further in. The layer moved by up to 0.3 Å in that relaxation, so a point further in may lie higher.", "in_rev-vdW-DF2": {"apart": {"AlH3(N(CH3)3)*": "Al to 2 Al and 2 Ni; H to 1 Ni (×2)"}, "at_the_top": {"bonds_to_the_slab_Å": {"Al1–Ni(s)": [2.34, 2.43], "Al1–Al(s)": [2.66, 3.04], "H15–Ni(s)": [1.57], "H17–Ni(s)": [1.56]}, "own_bonds_Å": {"C2–N6": 1.46, "N6–C7": 1.46, "N6–C11": 1.46, "Al1–H15": 1.79, "Al1–H16": 1.58, "Al1–H17": 1.89}, "bader_charge_e": 0.05, "bader_charges_e": {"Al1": 1.75, "C2": 0.32, "N6": -0.96, "C7": 0.33, "C11": 0.33}, "work_function_eV": {"the_layer_alone": 3.99, "with_it": 4.2}, "wavenumbers_cm-1": "26 44 66 78 106 133 148 208 270 287 293 313 394 402 413 415 427 458 514 760 820 1017 1018 1031 1049 1083 1085 1172 1246 1248 1387 1390 1423 1427 1429 1436 1449 1457 1458 1556 1566 1916 2822 2824 2835 2965 2970 2983 3014 3015 3027", "to_the_nearest_spectators_Å": ["H15–H(l) 1.90", "H8–H(l) 2.23", "Al1–H(l) 2.60"]}}, "notes": ["Some of the clean face's values are from a cell of another width.", "The clean face's top is no saddle.", "In RPBE the reactant lies above the free molecule at this structure, so barriers and rates from that state mean little there."], "run_times": ["a search for a fragment's layers with the learned potential PET-MAD (212 atoms): 7,617 s on 16 vCPUs (AMD EPYC).", "anneals by molecular dynamics, and relaxations with a learned potential, and not DFT (172 atoms): 111 s on one shared H100.", "relaxations with a learned potential, and not DFT (172 atoms): 2 s on one shared H100.", "rev-vdW-DF2 relaxation of a slab in our DFT code, 4 runs (172 atoms): 369 to 647 s each on 16 vCPUs (AMD EPYC).", "rev-vdW-DF2 single point on a slab in our DFT code, with a search for lower electronic states, 3 runs (172 to 189 atoms): 143 to 957 s each on 16 vCPUs (AMD EPYC, Intel Xeon).", "a search for a fragment's poses with the learned potential PET-MAD (129 atoms): 1,494 s on 16 vCPUs (Intel Xeon).", "a search for a step's saddles with the learned potential PET-MAD, 2 runs (129 to 189 atoms): 1,323 to 6,158 s each on 16 vCPUs (Intel Xeon).", "a search for a fragment's poses among spectators with the learned potential PET-MAD (189 atoms): 3,818 s on 16 vCPUs (Intel Xeon).", "rev-vdW-DF2 search for a saddle and its ends in our DFT code, with the learned potential PET-MAD choosing the steps (189 atoms): 5,651 s on 16 vCPUs (Intel Xeon).", "r²SCAN+rVV10 single point on a slab in our DFT code, with a search for lower electronic states, 2 runs (172 to 189 atoms): 277 to 315 s each on 16 vCPUs (AMD EPYC).", "optB88-vdW single point on a slab in our DFT code, with a search for lower electronic states, 2 runs (172 to 189 atoms): 83 to 95 s each on 16 vCPUs (AMD EPYC).", "RPBE single point on a slab in our DFT code, with a search for lower electronic states, 2 runs (172 to 189 atoms): 63 to 66 s each on 16 vCPUs (AMD EPYC).", "rev-vdW-DF2 force constants of an adsorbate by finite differences in our DFT code, 3 runs (189 atoms): 1,174 to 1,956 s each on 16 vCPUs (AMD EPYC, Intel Xeon)."]}